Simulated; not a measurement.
{"formula": "Sr2Pt3O8", "space_group": "R-3m", "property": "relaxed structure and formation energy", "method": {"name": "r²SCAN", "program": "our DFT code", "known_error": "On oxides and halides in our tests, it missed measured formation enthalpies by 0.07 eV per atom and volumes by 1% on average. Its competing phases and elements may have used any of our builds. Put on one zero, their energies agreed within 0.13 meV per atom in nine of ten, but about one magnetic run in fifty ended in another state."}, "notes": ["A learned potential took the relaxation's first steps, and DFT finished it. No distortion of lower symmetry was looked for, except any that an order of spins or orbitals brings, so the crystal may be unstable against one.", "The values with spin–orbit coupling rest on a further run, with no atom moved. All the others leave it out. In our tests on six compounds, our DFT code and VASP differed by 0.01 eV per atom on average in the coupling's effect on the formation energy.", "The hull is built from a list of measured and predicted phases of these elements, in the same method. Most of those were relaxed by a learned potential and then loosely by DFT, which in a few left the potential's cell as it was.", "In our tests the cohesive energies of 22 transition metals missed by 0.4 eV per atom on average, and a compound carries its elements' errors in proportion.", "A label such as O1 counts that element's sites, in the structure's order.", "The formation energy is relative to fcc Sr (ferromagnetic in r²SCAN, unlike the real metal; the moments lower that metal by about 8 meV per Sr atom), fcc Pt and O₂ molecules."], "caution": "Some of these results are doubtful; see the notes after them.", "structure": {"cell": {"a": 6.322, "c": 16.121}, "sites": [["Sr", "6c", 0, 0, 0.3559], ["Pt", "9d", 0.5, 0, 0.5], ["O", "6c", 0, 0, 0.1082], ["O", "18h", 0.1471, 0.8529, 0.2327]], "relaxed_in": "r²SCAN", "before_relaxation": {"source": "a calculated one, made by putting other elements into a structure from the Materials Project or the Crystallography Open Database and relaxing it with the learned potential PET-OMat", "space_group": "R-3m", "cell": {"a": 6.403, "c": 16.175}, "sites": [["Sr", "6c", 0, 0, 0.3563], ["Pt", "9d", 0.5, 0, 0.5], ["O", "6c", 0, 0, 0.108], ["O", "18h", 0.1465, 0.8535, 0.2328]]}}, "values": {"formation_energy_eV_per_atom": -1.491, "energy_above_hull_meV_per_atom": 0, "cohesive_energy_eV_per_atom": 4.83, "band_gap_eV": 0.99, "gap_is_direct": false, "least_direct_gap_eV": 1.14, "density_g_per_cm3": 7.93, "volume_Å3_per_atom": 14.31, "magnetic_order": "none", "formation_energy_with_spin_orbit_eV_per_atom": -1.513, "band_gap_with_spin_orbit_eV": 1.06, "least_direct_gap_with_spin_orbit_eV": 1.21, "dimensions_of_bonding": 3, "is_polar": false, "nearest_neighbours_Å": {"Pt–O": 2.03, "Sr–O": 2.4}, "neighbours": {"Sr": "6 O (3 at 2.40 and 3 at 2.56 Å) [distorted SrO₆ trigonal prism]", "Pt": "6 O (4 at 2.03 and 2 at 2.05 Å) [PtO₆ octahedron, angles 78 to 102°]", "O1": "3 Pt at 2.05 Å", "O2": "2 Pt at 2.03 Å (102° apart) and 2 Sr at 2.40 and 2.56 Å"}, "shortest_distances_of_other_pairs_Å": {"Pt–Pt": 3.16, "Sr–Pt": 3.56, "Sr–Sr": 3.72}, "lowest_mixture_of_other_formulas": [{"formula": "Sr2Pt3O9", "space_group": "I23", "share_of_atoms": 0.538, "formation_energy_eV_per_atom": -1.404, "structure_is_by_analogy": true}, {"formula": "SrPt2O4", "space_group": "P-1", "share_of_atoms": 0.269, "formation_energy_eV_per_atom": -1.447, "structure_is_by_analogy": true}, {"formula": "SrPtO3", "space_group": "Cmcm", "share_of_atoms": 0.192, "formation_energy_eV_per_atom": -1.721, "structure_is_by_analogy": true}], "energy_above_that_mixture_meV_per_atom": -15}, "notes_on_the_results": {"notes": ["Through its 6 O, Sr shares edges with 3 Sr and 3 Pt, and corners with 6 Pt. Through its 6 O, Pt shares edges with 2 Sr and 4 Pt, and corners with 4 Sr.", "Another structure of this formula, one from Alexandria in space group C2/m, lies 3 meV per atom below the crystal, which counts as a tie, and has nearly the same volume.", "The relaxed crystal is itself among the listed phases, one built by analogy with a form of Ca₂Pt₃O₈.", "No moments survive from a start with parallel spins.", "The band gap is indirect, from Γ to a point near k = (0, 0.33, 0.06). The least direct gap lies at a point near k = (0.03, 0.2, 0.03). Here k is in the reciprocal axes of the conventional cell.", "In our tests on compounds of Rh, Ir, Pd, Pt or Au with oxygen or a halogen, so narrow a gap in r²SCAN was typically 45 to 65% narrower than HSE06's, which may itself be too wide."]}, "run_times": {"relaxation_and_ground_state": ["The learned potential PET-MAD, first guess at the structure, which DFT may not use (13 atoms): 10 s on 4 vCPUs (Intel Xeon).", "Our DFT code, r²SCAN single point, 3 runs (13 atoms): from 5 s (4×4×4 k-mesh) to 15 s (6×6×6 k-mesh) on 4 vCPUs (AMD EPYC), summing to 31 s.", "Our DFT code, r²SCAN relaxation (13 atoms, 100 k-points, 5 steps): 18 s on 4 vCPUs (AMD EPYC).", "Our DFT code, r²SCAN single point with band energies (13 atoms, 5×5×5 k-mesh, bands at 102 k-points): 8 s on 16 vCPUs (AMD EPYC).", "Our DFT code, r²SCAN single point with band energies (13 atoms, 5×5×5 k-mesh, bands at 30 k-points): 9 s on 4 vCPUs (AMD EPYC).", "Our DFT code, r²SCAN+SOC single point with band energies (13 atoms, 4×4×4 k-mesh, bands at 11 k-points): 11 s on 16 vCPUs (AMD EPYC).", "Together these used 9.6 vCPU-minutes."]}}